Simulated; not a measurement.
{"formula": "MnP4O12", "space_group": "C2/c", "property": "electric field gradients and quadrupole couplings", "method": {"name": "r²SCAN+U (U = 1.7 eV on Mn)", "program": "dft", "known_error": "In our tests on 74 crystals, none a known magnet or with a U, 83 quadrupole couplings lay typically 10% from the measured ones, but small ones can be far off, and in four salts with nearly degenerate d orbitals Fe's Mössbauer splittings were mostly 1.6 to 3 times too large."}, "notes": ["The gradients are for atoms at rest. Vzz is the tensor's principal value of largest size. A coupling is the size of eQVzz/h, for the isotope's tabulated quadrupole moment Q (Stone, IAEA, INDC(NDS)-0833, 2021). A site's number counts its element's sites in the structure's order.", "The gradients are those of the magnetic state, whose order, uneven filling of the orbitals or slight distortion can give a site a gradient or an asymmetry that the structure's symmetry forbids. Where it makes a site's atoms differ, the largest is given. An NQR line leaves out the hyperfine field of that order, which would split it.", "The remaining notes are on the crystal's structure and ground state.", "In our tests on oxides, the gap in r²SCAN with a U missed measured ones by 0.5 eV on average, and was about as often too wide as too narrow.", "r²SCAN+U can choose the wrong magnetic order, or give one to a crystal that really has none."], "caution": "The crystal's structure or ground state is in some doubt; see the notes after the results.", "structure": {"cell": {"a": 9.306, "b": 13.286, "c": 7.381, "beta": 112.54}, "sites": [["Mn", "4e", 0, 0.1332, 0.25], ["P", "8f", 0.0515, 0.3357, 0.0932], ["P", "8f", 0.1358, 0.0807, 0.6967], ["O", "4e", 0, 0.3931, 0.25], ["O", "4e", 0, 0.8715, 0.25], ["O", "8f", -0.0611, 0.3455, 0.8945], ["O", "8f", 0.1171, 0.0319, 0.1831], ["O", "8f", 0.1116, 0.2311, 0.1844], ["O", "8f", 0.1439, 0.1302, 0.5172], ["O", "8f", 0.2135, 0.3922, 0.1232]], "relaxed_in": "r²SCAN+U (U = 1.7 eV on Mn)", "starting_structure": "a calculated one from the Materials Project"}, "values": {"sites": {"Mn": {"Vzz_1e21_V_per_m2": 2.67, "asymmetry": 0.11, "Vzz_axis": "towards a neighbouring O", "isotope": "55Mn", "quadrupole_coupling_size_MHz": 21.3, "highest_NQR_line_MHz": 6.37}, "P1": {"Vzz_1e21_V_per_m2": -8.63, "asymmetry": 0.33}, "P2": {"Vzz_1e21_V_per_m2": -4.65, "asymmetry": 0.76}, "O1": {"Vzz_1e21_V_per_m2": 12.9, "asymmetry": 0.61, "isotope": "17O", "quadrupole_coupling_size_MHz": 7.97, "highest_NQR_line_MHz": 2.25}, "O2": {"Vzz_1e21_V_per_m2": 14.2, "asymmetry": 0.26, "isotope": "17O", "quadrupole_coupling_size_MHz": 8.77, "highest_NQR_line_MHz": 2.6}, "O3": {"Vzz_1e21_V_per_m2": 6.82, "asymmetry": 0.2, "isotope": "17O", "quadrupole_coupling_size_MHz": 4.22, "highest_NQR_line_MHz": 1.26}, "O4": {"Vzz_1e21_V_per_m2": 10.8, "asymmetry": 0.38, "isotope": "17O", "quadrupole_coupling_size_MHz": 6.68, "highest_NQR_line_MHz": 1.95}, "O5": {"Vzz_1e21_V_per_m2": 10.9, "asymmetry": 0.69, "isotope": "17O", "quadrupole_coupling_size_MHz": 6.73, "highest_NQR_line_MHz": 1.87}, "O6": {"Vzz_1e21_V_per_m2": 11.0, "asymmetry": 0.44, "isotope": "17O", "quadrupole_coupling_size_MHz": 6.78, "highest_NQR_line_MHz": 1.96}, "O7": {"Vzz_1e21_V_per_m2": 14.1, "asymmetry": 0.33, "isotope": "17O", "quadrupole_coupling_size_MHz": 8.71, "highest_NQR_line_MHz": 2.56}}}, "ground_state": {"method": "r²SCAN+U", "program": "dft", "energy_above_hull_meV_per_atom": 46, "magnetic_order": "antiferromagnetic"}, "notes_on_the_results": {"notes": ["By Löwdin's projections, Mn's d orbitals hold 4.87 electrons, and dxy + dx²−y² − (dxz + dyz)/2 − dz² is +0.03, with z along the axis of Vzz. These counts move charge from anions to cations, so they compare only between sites with like neighbours, and to about 0.03 electron. A positive imbalance makes Vzz more positive, but uneven p orbitals, which aren't counted, often outweigh it.", "The remaining notes are on the crystal's structure and ground state.", "The crystal's relaxation moved far from the starting structure.", "Another structure of this formula, one from the Materials Project in space group Pbcn, lies 14 meV per atom below the crystal."]}, "run_times": {"this_property": ["r²SCAN+U single point with electric field gradients (34 atoms, 96 k-points, spin-polarised): 69 s on 16 vCPUs (Intel Xeon).", "r²SCAN+U single point (34 atoms, 96 k-points, spin-polarised): 1.8 min on 16 vCPUs (Intel Xeon).", "Together these used 47 vCPU-minutes."]}}